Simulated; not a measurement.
{"material": "amorphous Dy₀.₇Ge₀.₃O₁.₆₅ on 4H-SiC", "family": "amorphous insulators on GaN and silicon carbide", "design": {"channel": "4H-SiC", "host": "Dy", "guest": "Ge", "share": 0.3, "nitrogen": 0}, "what": "one periodic stack of amorphous Dy₀.₇Ge₀.₃O₁.₆₅ and 4H-SiC(0001), with two interfaces", "formula": "Dy26C120Ge11H24O73Si120", "method": "Quenched from the melt with the learned potential PET-MAD, and partly relaxed in r²SCAN (our DFT code) with the channel's inner planes held. The barriers use this stack's line-up, HSE06 edges for the channel, and dielectric-dependent PBE0 edges for the vibrating glass. The channel is two mirrored halves, whose backs are capped with hydrogen and face each other across a gap.", "check_against_measurements": {"summary": "Barriers for holes were compared with 18 photoemission values from three groups, mostly of simple oxides on GaN. A change of insulator within one group's values was 0.63 eV off, against 1.03 eV for predicting no change, but among the metal oxides alone it was hardly better than predicting no change. Barriers for electrons failed the same check (1.6 eV off, no better than no change), and oxynitrides, the interface's own dipole and the other properties are unchecked.", "properties": {"barrier for holes": {"bar": "missed, with an error in a change of 0.63 eV, where 0.5 was allowed and predicting no change gives 1.03", "least_change_taken_as_resolved": "0.65 eV"}}, "failed": {"barrier for electrons": "an error in a change of 1.63 eV, against a bar of 0.50 and 1.60 for predicting no change"}}, "known_limit": "Against 12 measured cases on GaN and SiC, ten of this method's conduction edges were within about 0.8 eV, as often high as low. MgO's was about 3 eV too low, and that of an oxide of Al and Ti 1.5 eV too high. So a change in the barrier for electrons between insulators was no better than predicting none. Where our DFT code holds a lanthanide's 4f shell in the core, it uses pslibrary's PAW files with an added f projector. That projector was set by agreement with VASP, so a repeat in VASP isn't wholly independent.", "caveats": ["The learned potential treated Dy as Y. DFT has Dy with its 4f shell in the core, so the edges leave out any 4f levels.", "By our own rule, a cell is partly crystallised if its cations' strongest Bragg peak is over half a perfect crystal's. Glassy ones have 0.15 to 0.4 of it, and some lie between.", "The hybrid's gaps of these glasses can miss those of real films by about 2 eV either way. Silica's is 9.9 eV against a measured 8.9 (Afanas'ev and Stesmans, 2000), and MgO's barriers on GaN are 2.3 eV for holes and 0.1 for electrons, against a measured 1.2 and 2.8 (Supardan and colleagues, 2019)."], "quench_ps": 13.8, "partly_crystallised": false, "strongest_bragg_peak_of_the_cations": 0.27, "barriers_ev": {"electrons": 0.162, "holes": 2.422}, "r2scan_gap_at_one_k_point_ev": 2.304, "largest_force_left_ev_angstrom": 0.708, "structure_from_learned_potential": {"lattice_angstrom": [[9.228, 5.328, 0.0], [-9.228, 5.328, 0.0], [0.0, 0.0, 44.79]], "sites_fractional": [["Si", 0.0096, 0.5097, 0.6121], ["Si", 0.1704, 0.8399, 0.612], ["Si", 0.0036, 0.0039, 0.6123], ["Si", 0.1632, 0.331, 0.6128], ["Si", 0.3363, 0.6734, 0.6091], ["Si", 0.3342, 0.1724, 0.613], ["Si", 0.4958, 0.5043, 0.6104], ["Si", 0.6645, 0.8355, 0.6112], ["Si", 0.5018, 0.0033, 0.6117], ["Si", 0.667, 0.3389, 0.6135], ["Si", 0.8303, 0.6661, 0.6127], ["Si", 0.8304, 0.1687, 0.6131], ["C", 0.1708, 0.6737, 0.5967], ["C", 0.3371, 0.0074, 0.5984], ["C", 0.1674, 0.1684, 0.5978], ["C", 0.3286, 0.5006, 0.5976], ["C", 0.5027, 0.8385, 0.5964], ["C", 0.5007, 0.3383, 0.5987], ["C", 0.6652, 0.6692, 0.5978], ["C", 0.8344, 0.0027, 0.5991], ["C", 0.667, 0.1719, 0.5985], ["C", 0.8359, 0.5024, 0.5988], ["C", 0.9985, 0.8348, 0.5988], ["C", 0.9988, 0.335, 0.5992], ["Si", 0.1671, 0.6679, 0.5552], ["Si", 0.3341, 0.0016, 0.556], ["Si", 0.1667, 0.1666, 0.5557], ["Si", 0.3319, 0.4994, 0.5554], ["Si", 0.5006, 0.8345, 0.5549], ["Si", 0.5001, 0.3338, 0.556], ["Si", 0.6666, 0.6672, 0.5555], ["Si", 0.8336, 0.0005, 0.556], ["Si", 0.6669, 0.168, 0.5561], ["Si", 0.8337, 0.5002, 0.5562], ["Si", 0.9996, 0.8335, 0.5562], ["Si", 0.9994, 0.3333, 0.5563], ["C", 0.1667, 0.5, 0.5417], ["C", 0.3333, 0.8333, 0.5417], ["C", 0.1667, 1.0, 0.5417], ["C", 0.3333, 0.3333, 0.5417], ["C", 0.5, 0.6667, 0.5417], ["C", 0.5, 0.1667, 0.5417], ["C", 0.6667, 0.5, 0.5417], ["C", 0.8333, 0.8333, 0.5417], ["C", 0.6667, 1.0, 0.5417], ["C", 0.8333, 0.3333, 0.5417], ["C", 0.0, 0.6667, 0.5417], ["C", 0.0, 0.1667, 0.5417], ["Si", 0.1667, 0.5, 0.4994], ["Si", 0.3333, 0.8333, 0.4994], ["Si", 0.1667, 1.0, 0.4994], ["Si", 0.3333, 0.3333, 0.4994], ["Si", 0.5, 0.6667, 0.4994], ["Si", 0.5, 0.1667, 0.4994], ["Si", 0.6667, 0.5, 0.4994], ["Si", 0.8333, 0.8333, 0.4994], ["Si", 0.6667, 1.0, 0.4994], ["Si", 0.8333, 0.3333, 0.4994], ["Si", 0.0, 0.6667, 0.4994], ["Si", 0.0, 0.1667, 0.4994], ["C", 0.1667, 0.6667, 0.4853], ["C", 0.3333, 0.0, 0.4853], ["C", 0.1667, 0.1667, 0.4853], ["C", 0.3333, 0.5, 0.4853], ["C", 0.5, 0.8333, 0.4853], ["C", 0.5, 0.3333, 0.4853], ["C", 0.6667, 0.6667, 0.4853], ["C", 0.8333, 0.0, 0.4853], ["C", 0.6667, 0.1667, 0.4853], ["C", 0.8333, 0.5, 0.4853], ["C", 0.0, 0.8333, 0.4853], ["C", 0.0, 0.3333, 0.4853], ["Si", 0.1667, 0.6667, 0.4432], ["Si", 0.3333, 0.0, 0.4432], ["Si", 0.1667, 0.1667, 0.4432], ["Si", 0.3333, 0.5, 0.4432], ["Si", 0.5, 0.8333, 0.4432], ["Si", 0.5, 0.3333, 0.4432], ["Si", 0.6667, 0.6667, 0.4432], ["Si", 0.8333, 0.0, 0.4432], ["Si", 0.6667, 0.1667, 0.4432], ["Si", 0.8333, 0.5, 0.4432], ["Si", 0.0, 0.8333, 0.4432], ["Si", 0.0, 0.3333, 0.4432], ["C", 1.0, 0.5, 0.4293], ["C", 0.1667, 0.8333, 0.4293], ["C", 0.0, 0.0, 0.4293], ["C", 0.1667, 0.3333, 0.4293], ["C", 0.3333, 0.6667, 0.4293], ["C", 0.3333, 0.1667, 0.4293], ["C", 0.5, 0.5, 0.4293], ["C", 0.6667, 0.8333, 0.4293], ["C", 0.5, 1.0, 0.4293], ["C", 0.6667, 0.3333, 0.4293], ["C", 0.8333, 0.6667, 0.4293], ["C", 0.8333, 0.1667, 0.4293], ["Si", 1.0, 0.5, 0.387], ["Si", 0.1667, 0.8333, 0.387], ["Si", 0.0, 0.0, 0.387], ["Si", 0.1667, 0.3333, 0.387], ["Si", 0.3333, 0.6667, 0.387], ["Si", 0.3333, 0.1667, 0.387], ["Si", 0.5, 0.5, 0.387], ["Si", 0.6667, 0.8333, 0.387], ["Si", 0.5, 1.0, 0.387], ["Si", 0.6667, 0.3333, 0.387], ["Si", 0.8333, 0.6667, 0.387], ["Si", 0.8333, 0.1667, 0.387], ["C", 0.1667, 0.6667, 0.3729], ["C", 0.3333, 0.0, 0.3729], ["C", 0.1667, 0.1667, 0.3729], ["C", 0.3333, 0.5, 0.3729], ["C", 0.5, 0.8333, 0.3729], ["C", 0.5, 0.3333, 0.3729], ["C", 0.6667, 0.6667, 0.3729], ["C", 0.8333, 0.0, 0.3729], ["C", 0.6667, 0.1667, 0.3729], ["C", 0.8333, 0.5, 0.3729], ["C", 0.0, 0.8333, 0.3729], ["C", 0.0, 0.3333, 0.3729], ["H", 0.1667, 0.6667, 0.349], ["H", 0.3333, 0.0, 0.349], ["H", 0.1667, 0.1667, 0.349], ["H", 0.3333, 0.5, 0.349], ["H", 0.5, 0.8333, 0.349], ["H", 0.5, 0.3333, 0.349], ["H", 0.6667, 0.6667, 0.349], ["H", 0.8333, 0.0, 0.349], ["H", 0.6667, 0.1667, 0.349], ["H", 0.8333, 0.5, 0.349], ["H", 0.0, 0.8333, 0.349], ["H", 0.0, 0.3333, 0.349], ["Si", 0.0037, 0.5031, 0.0005], ["Si", 0.1767, 0.8343, 0.0007], ["Si", 0.0003, 0.997, 0.9968], ["Si", 0.1695, 0.3329, 0.9996], ["Si", 0.3344, 0.6609, 0.0022], ["Si", 0.3352, 0.1648, 0.9978], ["Si", 0.5024, 0.5016, 0.0001], ["Si", 0.6598, 0.8335, 0.0001], ["Si", 0.5021, 0.0037, 0.999], ["Si", 0.6708, 0.3347, 0.9997], ["Si", 0.8352, 0.6725, 0.9973], ["Si", 0.8354, 0.1666, 0.0007], ["C", 0.1684, 0.6644, 0.0148], ["C", 0.3372, 0.0033, 0.0144], ["C", 0.1664, 0.1645, 0.0122], ["C", 0.3348, 0.4953, 0.0151], ["C", 0.4967, 0.8342, 0.0148], ["C", 0.5032, 0.3337, 0.0126], ["C", 0.6682, 0.6687, 0.0133], ["C", 0.8343, 0.9988, 0.0128], ["C", 0.6699, 0.169, 0.0139], ["C", 0.8352, 0.5036, 0.0127], ["C", 0.0043, 0.834, 0.0126], ["C", 0.0031, 0.3347, 0.0137], ["Si", 0.1667, 0.6662, 0.0567], ["Si", 0.334, 0.0009, 0.0561], ["Si", 0.1663, 0.1656, 0.0553], ["Si", 0.3335, 0.4988, 0.0567], ["Si", 0.4994, 0.8339, 0.0564], ["Si", 0.5005, 0.3331, 0.0557], ["Si", 0.6672, 0.667, 0.0558], ["Si", 0.8339, 0.9997, 0.0556], ["Si", 0.6669, 0.167, 0.0562], ["Si", 0.8335, 0.501, 0.0557], ["Si", 0.0006, 0.8338, 0.0553], ["Si", 0.0008, 0.3337, 0.0562], ["C", 0.1667, 0.5, 0.0701], ["C", 0.3333, 0.8333, 0.0701], ["C", 0.1667, 1.0, 0.0701], ["C", 0.3333, 0.3333, 0.0701], ["C", 0.5, 0.6667, 0.0701], ["C", 0.5, 0.1667, 0.0701], ["C", 0.6667, 0.5, 0.0701], ["C", 0.8333, 0.8333, 0.0701], ["C", 0.6667, 1.0, 0.0701], ["C", 0.8333, 0.3333, 0.0701], ["C", 0.0, 0.6667, 0.0701], ["C", 0.0, 0.1667, 0.0701], ["Si", 0.1667, 0.5, 0.1124], ["Si", 0.3333, 0.8333, 0.1124], ["Si", 0.1667, 1.0, 0.1124], ["Si", 0.3333, 0.3333, 0.1124], ["Si", 0.5, 0.6667, 0.1124], ["Si", 0.5, 0.1667, 0.1124], ["Si", 0.6667, 0.5, 0.1124], ["Si", 0.8333, 0.8333, 0.1124], ["Si", 0.6667, 1.0, 0.1124], ["Si", 0.8333, 0.3333, 0.1124], ["Si", 0.0, 0.6667, 0.1124], ["Si", 0.0, 0.1667, 0.1124], ["C", 0.1667, 0.6667, 0.1265], ["C", 0.3333, 0.0, 0.1265], ["C", 0.1667, 0.1667, 0.1265], ["C", 0.3333, 0.5, 0.1265], ["C", 0.5, 0.8333, 0.1265], ["C", 0.5, 0.3333, 0.1265], ["C", 0.6667, 0.6667, 0.1265], ["C", 0.8333, 0.0, 0.1265], ["C", 0.6667, 0.1667, 0.1265], ["C", 0.8333, 0.5, 0.1265], ["C", 0.0, 0.8333, 0.1265], ["C", 0.0, 0.3333, 0.1265], ["Si", 0.1667, 0.6667, 0.1687], ["Si", 0.3333, 0.0, 0.1687], ["Si", 0.1667, 0.1667, 0.1687], ["Si", 0.3333, 0.5, 0.1687], ["Si", 0.5, 0.8333, 0.1687], ["Si", 0.5, 0.3333, 0.1687], ["Si", 0.6667, 0.6667, 0.1687], ["Si", 0.8333, 0.0, 0.1687], ["Si", 0.6667, 0.1667, 0.1687], ["Si", 0.8333, 0.5, 0.1687], ["Si", 0.0, 0.8333, 0.1687], ["Si", 0.0, 0.3333, 0.1687], ["C", 1.0, 0.5, 0.1826], ["C", 0.1667, 0.8333, 0.1826], ["C", 0.0, 0.0, 0.1826], ["C", 0.1667, 0.3333, 0.1826], ["C", 0.3333, 0.6667, 0.1826], ["C", 0.3333, 0.1667, 0.1826], ["C", 0.5, 0.5, 0.1826], ["C", 0.6667, 0.8333, 0.1826], ["C", 0.5, 1.0, 0.1826], ["C", 0.6667, 0.3333, 0.1826], ["C", 0.8333, 0.6667, 0.1826], ["C", 0.8333, 0.1667, 0.1826], ["Si", 1.0, 0.5, 0.2249], ["Si", 0.1667, 0.8333, 0.2249], ["Si", 0.0, 0.0, 0.2249], ["Si", 0.1667, 0.3333, 0.2249], ["Si", 0.3333, 0.6667, 0.2249], ["Si", 0.3333, 0.1667, 0.2249], ["Si", 0.5, 0.5, 0.2249], ["Si", 0.6667, 0.8333, 0.2249], ["Si", 0.5, 1.0, 0.2249], ["Si", 0.6667, 0.3333, 0.2249], ["Si", 0.8333, 0.6667, 0.2249], ["Si", 0.8333, 0.1667, 0.2249], ["C", 0.1667, 0.6667, 0.2389], ["C", 0.3333, 0.0, 0.2389], ["C", 0.1667, 0.1667, 0.2389], ["C", 0.3333, 0.5, 0.2389], ["C", 0.5, 0.8333, 0.2389], ["C", 0.5, 0.3333, 0.2389], ["C", 0.6667, 0.6667, 0.2389], ["C", 0.8333, 0.0, 0.2389], ["C", 0.6667, 0.1667, 0.2389], ["C", 0.8333, 0.5, 0.2389], ["C", 0.0, 0.8333, 0.2389], ["C", 0.0, 0.3333, 0.2389], ["H", 0.1667, 0.6667, 0.2628], ["H", 0.3333, 0.0, 0.2628], ["H", 0.1667, 0.1667, 0.2628], ["H", 0.3333, 0.5, 0.2628], ["H", 0.5, 0.8333, 0.2628], ["H", 0.5, 0.3333, 0.2628], ["H", 0.6667, 0.6667, 0.2628], ["H", 0.8333, 0.0, 0.2628], ["H", 0.6667, 0.1667, 0.2628], ["H", 0.8333, 0.5, 0.2628], ["H", 0.0, 0.8333, 0.2628], ["H", 0.0, 0.3333, 0.2628], ["O", 0.2743, 0.6265, 0.8564], ["O", 0.1775, 0.3397, 0.9618], ["O", 0.4165, 0.4634, 0.834], ["Dy", 0.6748, 0.0107, 0.8009], ["Ge", 0.2984, 0.1238, 0.7278], ["Ge", 0.1718, 0.171, 0.6718], ["O", 0.293, 0.1519, 0.8446], ["O", 0.3546, 0.9984, 0.7423], ["Dy", 0.3981, 0.8204, 0.9355], ["Dy", 0.8651, 0.474, 0.679], ["Ge", 0.1587, 0.3816, 0.7061], ["O", 0.0641, 0.8604, 0.7813], ["O", 0.9965, 0.4977, 0.9628], ["O", 0.9243, 0.6223, 0.8975], ["O", 0.7475, 0.9617, 0.6983], ["O", 0.8383, 0.6888, 0.9609], ["O", 0.7954, 0.6515, 0.8435], ["O", 0.3529, 0.6888, 0.6461], ["O", 0.813, 0.5894, 0.7827], ["Dy", 0.6074, 0.7601, 0.7405], ["Dy", 0.5979, 0.2436, 0.8343], ["O", 0.3507, 0.3462, 0.9165], ["O", 0.0382, 0.5316, 0.6479], ["Dy", 0.9514, 0.6905, 0.7421], ["Dy", 0.6445, 0.6539, 0.8099], ["Dy", 0.8686, 0.8299, 0.6817], ["O", 0.2127, 0.1456, 0.7597], ["O", 0.3319, 0.6355, 0.9662], ["O", 0.7607, 0.1505, 0.842], ["O", 0.8431, 0.1822, 0.9637], ["O", 0.6394, 0.3829, 0.8763], ["O", 0.2995, 0.3263, 0.697], ["Dy", 0.2742, 0.9641, 0.8753], ["Dy", 0.7594, 0.836, 0.9289], ["Dy", 0.1016, 0.1606, 0.9201], ["O", 0.1545, 0.3101, 0.6493], ["O", 0.8607, 0.8346, 0.7316], ["O", 0.4741, 0.2683, 0.7262], ["Dy", 0.2046, 0.7288, 0.682], ["Dy", 0.0463, 0.7938, 0.9326], ["O", 0.5074, 0.0138, 0.963], ["O", 0.6351, 0.8329, 0.9645], ["O", 0.2018, 0.8249, 0.9651], ["O", 0.1843, 0.8496, 0.6473], ["O", 0.2845, 0.5613, 0.6934], ["Ge", 0.4491, 0.6339, 0.6706], ["O", 0.4953, 0.0965, 0.8934], ["O", 0.2139, 0.7734, 0.9046], ["O", 0.3152, 0.5745, 0.9135], ["Dy", 0.9803, 0.6648, 0.8179], ["O", 0.6879, 0.3354, 0.9609], ["O", 0.8689, 0.3232, 0.9099], ["O", 0.8978, 0.1535, 0.7732], ["O", 0.1581, 0.6844, 0.7337], ["Ge", 0.2149, 0.598, 0.7576], ["O", 0.3317, 0.1919, 0.6498], ["Dy", 0.8453, 0.1689, 0.7254], ["O", 0.4447, 0.8407, 0.7017], ["O", 0.1325, 0.9888, 0.9047], ["O", 0.4696, 0.0081, 0.8145], ["Ge", 0.7597, 0.5689, 0.8796], ["Ge", 0.3406, 0.4755, 0.9422], ["Ge", 0.6588, 0.0061, 0.6693], ["O", 0.1948, 0.8417, 0.8325], ["Dy", 0.4728, 0.6504, 0.8752], ["O", 0.8114, 0.6552, 0.6489], ["O", 0.4656, 0.2702, 0.7951], ["O", 0.1809, 0.0359, 0.6982], ["Ge", 0.2519, 0.2978, 0.8462], ["Ge", 0.5009, 0.9919, 0.7244], ["O", 0.1148, 0.5654, 0.7914], ["O", 0.3423, 0.1671, 0.9618], ["O", 0.7427, 0.4806, 0.7181], ["O", 0.6359, 0.1315, 0.7006], ["Dy", 0.0913, 0.5367, 0.8864], ["O", 0.5447, 0.5477, 0.7665], ["O", 0.2006, 0.428, 0.7466], ["O", 0.0407, 0.1839, 0.703], ["O", 0.5768, 0.6397, 0.697], ["O", 0.8759, 0.0403, 0.9061], ["O", 0.6518, 0.8345, 0.6488], ["O", 0.6632, 0.3504, 0.6504], ["O", 0.1406, 0.2985, 0.8744], ["Dy", 0.7191, 0.0909, 0.8895], ["O", 0.964, 0.4841, 0.8443], ["O", 0.0173, 0.0142, 0.6501], ["O", 0.4961, 0.5022, 0.963], ["O", 0.6175, 0.9878, 0.7515], ["Dy", 0.2842, 0.031, 0.799], ["O", 0.7393, 0.2859, 0.7938], ["Ge", 0.8516, 0.3372, 0.9476], ["Dy", 0.6476, 0.3866, 0.7629], ["Dy", 0.9664, 0.9892, 0.768], ["O", 0.9882, 0.7059, 0.6942], ["O", 0.3942, 0.7015, 0.7707], ["Dy", 0.4967, 0.2623, 0.9257], ["O", 0.574, 0.8556, 0.9025], ["O", 0.8112, 0.1536, 0.6501], ["O", 0.994, 0.9881, 0.9598], ["O", 0.7417, 0.8525, 0.7841], ["O", 0.5117, 0.9965, 0.6483], ["O", 0.4805, 0.5119, 0.6475], ["O", 0.1476, 0.2729, 0.8126], ["Dy", 0.9586, 0.3274, 0.8131], ["Dy", 0.5347, 0.3999, 0.6854], ["O", 0.9913, 0.3949, 0.7072], ["Dy", 0.3401, 0.7511, 0.8184], ["Dy", 0.3337, 0.3726, 0.7806], ["O", 0.6675, 0.6472, 0.8972], ["O", 0.5581, 0.7882, 0.8313]]}, "structure_after_r2scan": {"lattice_angstrom": [[9.228, 5.328, 0.0], [-9.228, 5.328, 0.0], [0.0, 0.0, 44.79]], "sites_fractional": [["Si", 0.0072, 0.506, 0.6124], ["Si", 0.1688, 0.8364, 0.6127], ["Si", 0.0038, 0.0037, 0.6111], ["Si", 0.1636, 0.3308, 0.6103], ["Si", 0.3363, 0.6662, 0.6113], ["Si", 0.3329, 0.1695, 0.6129], ["Si", 0.4963, 0.4992, 0.6107], ["Si", 0.6704, 0.8331, 0.6104], ["Si", 0.5029, 0.9999, 0.6124], ["Si", 0.665, 0.3352, 0.6135], ["Si", 0.8314, 0.6642, 0.6129], ["Si", 0.8327, 0.1681, 0.6116], ["C", 0.1716, 0.6707, 0.5978], ["C", 0.3369, 0.0036, 0.5992], ["C", 0.168, 0.1668, 0.5969], ["C", 0.3309, 0.4989, 0.597], ["C", 0.5025, 0.8337, 0.5979], ["C", 0.5, 0.334, 0.5983], ["C", 0.6659, 0.6652, 0.5979], ["C", 0.836, 0.0024, 0.5976], ["C", 0.6662, 0.1688, 0.5985], ["C", 0.8348, 0.4999, 0.5989], ["C", 0.9989, 0.8335, 0.5987], ["C", 0.9989, 0.3347, 0.5981], ["Si", 0.1676, 0.6674, 0.5558], ["Si", 0.3344, 0.001, 0.5563], ["Si", 0.167, 0.1664, 0.5552], ["Si", 0.3327, 0.4998, 0.5552], ["Si", 0.5001, 0.8333, 0.5556], ["Si", 0.5, 0.333, 0.5559], ["Si", 0.6666, 0.6663, 0.5556], ["Si", 0.834, 0.0005, 0.5555], ["Si", 0.6664, 0.1674, 0.556], ["Si", 0.8335, 0.4997, 0.5563], ["Si", 0.9995, 0.833, 0.5561], ["Si", 0.9992, 0.3335, 0.5557], ["C", 0.1667, 0.5, 0.5417], ["C", 0.3333, 0.8333, 0.5417], ["C", 0.1667, 1.0, 0.5417], ["C", 0.3333, 0.3333, 0.5417], ["C", 0.5, 0.6667, 0.5417], ["C", 0.5, 0.1667, 0.5417], ["C", 0.6667, 0.5, 0.5417], ["C", 0.8333, 0.8333, 0.5417], ["C", 0.6667, 1.0, 0.5417], ["C", 0.8333, 0.3333, 0.5417], ["C", 0.0, 0.6667, 0.5417], ["C", 0.0, 0.1667, 0.5417], ["Si", 0.1667, 0.5, 0.4994], ["Si", 0.3333, 0.8333, 0.4994], ["Si", 0.1667, 1.0, 0.4994], ["Si", 0.3333, 0.3333, 0.4994], ["Si", 0.5, 0.6667, 0.4994], ["Si", 0.5, 0.1667, 0.4994], ["Si", 0.6667, 0.5, 0.4994], ["Si", 0.8333, 0.8333, 0.4994], ["Si", 0.6667, 1.0, 0.4994], ["Si", 0.8333, 0.3333, 0.4994], ["Si", 0.0, 0.6667, 0.4994], ["Si", 0.0, 0.1667, 0.4994], ["C", 0.1667, 0.6667, 0.4853], ["C", 0.3333, 0.0, 0.4853], ["C", 0.1667, 0.1667, 0.4853], ["C", 0.3333, 0.5, 0.4853], ["C", 0.5, 0.8333, 0.4853], ["C", 0.5, 0.3333, 0.4853], ["C", 0.6667, 0.6667, 0.4853], ["C", 0.8333, 0.0, 0.4853], ["C", 0.6667, 0.1667, 0.4853], ["C", 0.8333, 0.5, 0.4853], ["C", 0.0, 0.8333, 0.4853], ["C", 0.0, 0.3333, 0.4853], ["Si", 0.1667, 0.6667, 0.4432], ["Si", 0.3333, 0.0, 0.4432], ["Si", 0.1667, 0.1667, 0.4432], ["Si", 0.3333, 0.5, 0.4432], ["Si", 0.5, 0.8333, 0.4432], ["Si", 0.5, 0.3333, 0.4432], ["Si", 0.6667, 0.6667, 0.4432], ["Si", 0.8333, 0.0, 0.4432], ["Si", 0.6667, 0.1667, 0.4432], ["Si", 0.8333, 0.5, 0.4432], ["Si", 0.0, 0.8333, 0.4432], ["Si", 0.0, 0.3333, 0.4432], ["C", 1.0, 0.5, 0.4293], ["C", 0.1667, 0.8333, 0.4293], ["C", 0.0, 0.0, 0.4293], ["C", 0.1667, 0.3333, 0.4293], ["C", 0.3333, 0.6667, 0.4293], ["C", 0.3333, 0.1667, 0.4293], ["C", 0.5, 0.5, 0.4293], ["C", 0.6667, 0.8333, 0.4293], ["C", 0.5, 1.0, 0.4293], ["C", 0.6667, 0.3333, 0.4293], ["C", 0.8333, 0.6667, 0.4293], ["C", 0.8333, 0.1667, 0.4293], ["Si", 1.0, 0.5, 0.387], ["Si", 0.1667, 0.8333, 0.387], ["Si", 0.0, 0.0, 0.387], ["Si", 0.1667, 0.3333, 0.387], ["Si", 0.3333, 0.6667, 0.387], ["Si", 0.3333, 0.1667, 0.387], ["Si", 0.5, 0.5, 0.387], ["Si", 0.6667, 0.8333, 0.387], ["Si", 0.5, 1.0, 0.387], ["Si", 0.6667, 0.3333, 0.387], ["Si", 0.8333, 0.6667, 0.387], ["Si", 0.8333, 0.1667, 0.387], ["C", 0.1667, 0.6667, 0.3729], ["C", 0.3333, 0.0, 0.3729], ["C", 0.1667, 0.1667, 0.3729], ["C", 0.3333, 0.5, 0.3729], ["C", 0.5, 0.8333, 0.3729], ["C", 0.5, 0.3333, 0.3729], ["C", 0.6667, 0.6667, 0.3729], ["C", 0.8333, 0.0, 0.3729], ["C", 0.6667, 0.1667, 0.3729], ["C", 0.8333, 0.5, 0.3729], ["C", 0.0, 0.8333, 0.3729], ["C", 0.0, 0.3333, 0.3729], ["H", 0.1667, 0.6667, 0.349], ["H", 0.3333, 0.0, 0.349], ["H", 0.1667, 0.1667, 0.349], ["H", 0.3333, 0.5, 0.349], ["H", 0.5, 0.8333, 0.349], ["H", 0.5, 0.3333, 0.349], ["H", 0.6667, 0.6667, 0.349], ["H", 0.8333, 0.0, 0.349], ["H", 0.6667, 0.1667, 0.349], ["H", 0.8333, 0.5, 0.349], ["H", 0.0, 0.8333, 0.349], ["H", 0.0, 0.3333, 0.349], ["Si", 0.0008, 0.5007, 0.0006], ["Si", 0.1743, 0.8321, 0.0006], ["Si", 0.9982, 0.9943, 0.9972], ["Si", 0.1662, 0.3302, 0.0002], ["Si", 0.3324, 0.6592, 0.0019], ["Si", 0.3311, 0.1622, 0.9986], ["Si", 0.4996, 0.4997, 0.0001], ["Si", 0.6588, 0.8321, 0.0001], ["Si", 0.4996, 0.0012, 0.9989], ["Si", 0.6676, 0.3319, 0.9999], ["Si", 0.8321, 0.6692, 0.9977], ["Si", 0.8332, 0.164, 0.0011], ["C", 0.1664, 0.6626, 0.0147], ["C", 0.3349, 0.0008, 0.0144], ["C", 0.1637, 0.1626, 0.0127], ["C", 0.3324, 0.4937, 0.0151], ["C", 0.4953, 0.8324, 0.0146], ["C", 0.5007, 0.3319, 0.0126], ["C", 0.6659, 0.6668, 0.0133], ["C", 0.8326, 0.9969, 0.013], ["C", 0.6674, 0.1664, 0.0139], ["C", 0.8325, 0.5009, 0.0128], ["C", 0.0022, 0.8313, 0.0126], ["C", 0.0007, 0.333, 0.0139], ["Si", 0.1663, 0.6658, 0.0565], ["Si", 0.3336, 0.0002, 0.0561], ["Si", 0.1657, 0.1652, 0.0555], ["Si", 0.3332, 0.4985, 0.0567], ["Si", 0.4989, 0.8335, 0.0562], ["Si", 0.5003, 0.3329, 0.0556], ["Si", 0.6667, 0.6667, 0.0557], ["Si", 0.8335, 0.9993, 0.0557], ["Si", 0.6662, 0.1664, 0.0561], ["Si", 0.833, 0.5005, 0.0557], ["Si", 0.0004, 0.8333, 0.0553], ["Si", 0.0005, 0.3334, 0.0562], ["C", 0.1667, 0.5, 0.0701], ["C", 0.3333, 0.8333, 0.0701], ["C", 0.1667, 1.0, 0.0701], ["C", 0.3333, 0.3333, 0.0701], ["C", 0.5, 0.6667, 0.0701], ["C", 0.5, 0.1667, 0.0701], ["C", 0.6667, 0.5, 0.0701], ["C", 0.8333, 0.8333, 0.0701], ["C", 0.6667, 1.0, 0.0701], ["C", 0.8333, 0.3333, 0.0701], ["C", 0.0, 0.6667, 0.0701], ["C", 0.0, 0.1667, 0.0701], ["Si", 0.1667, 0.5, 0.1124], ["Si", 0.3333, 0.8333, 0.1124], ["Si", 0.1667, 1.0, 0.1124], ["Si", 0.3333, 0.3333, 0.1124], ["Si", 0.5, 0.6667, 0.1124], ["Si", 0.5, 0.1667, 0.1124], ["Si", 0.6667, 0.5, 0.1124], ["Si", 0.8333, 0.8333, 0.1124], ["Si", 0.6667, 1.0, 0.1124], ["Si", 0.8333, 0.3333, 0.1124], ["Si", 0.0, 0.6667, 0.1124], ["Si", 0.0, 0.1667, 0.1124], ["C", 0.1667, 0.6667, 0.1265], ["C", 0.3333, 0.0, 0.1265], ["C", 0.1667, 0.1667, 0.1265], ["C", 0.3333, 0.5, 0.1265], ["C", 0.5, 0.8333, 0.1265], ["C", 0.5, 0.3333, 0.1265], ["C", 0.6667, 0.6667, 0.1265], ["C", 0.8333, 0.0, 0.1265], ["C", 0.6667, 0.1667, 0.1265], ["C", 0.8333, 0.5, 0.1265], ["C", 0.0, 0.8333, 0.1265], ["C", 0.0, 0.3333, 0.1265], ["Si", 0.1667, 0.6667, 0.1687], ["Si", 0.3333, 0.0, 0.1687], ["Si", 0.1667, 0.1667, 0.1687], ["Si", 0.3333, 0.5, 0.1687], ["Si", 0.5, 0.8333, 0.1687], ["Si", 0.5, 0.3333, 0.1687], ["Si", 0.6667, 0.6667, 0.1687], ["Si", 0.8333, 0.0, 0.1687], ["Si", 0.6667, 0.1667, 0.1687], ["Si", 0.8333, 0.5, 0.1687], ["Si", 0.0, 0.8333, 0.1687], ["Si", 0.0, 0.3333, 0.1687], ["C", 1.0, 0.5, 0.1826], ["C", 0.1667, 0.8333, 0.1826], ["C", 0.0, 0.0, 0.1826], ["C", 0.1667, 0.3333, 0.1826], ["C", 0.3333, 0.6667, 0.1826], ["C", 0.3333, 0.1667, 0.1826], ["C", 0.5, 0.5, 0.1826], ["C", 0.6667, 0.8333, 0.1826], ["C", 0.5, 1.0, 0.1826], ["C", 0.6667, 0.3333, 0.1826], ["C", 0.8333, 0.6667, 0.1826], ["C", 0.8333, 0.1667, 0.1826], ["Si", 1.0, 0.5, 0.2249], ["Si", 0.1667, 0.8333, 0.2249], ["Si", 0.0, 0.0, 0.2249], ["Si", 0.1667, 0.3333, 0.2249], ["Si", 0.3333, 0.6667, 0.2249], ["Si", 0.3333, 0.1667, 0.2249], ["Si", 0.5, 0.5, 0.2249], ["Si", 0.6667, 0.8333, 0.2249], ["Si", 0.5, 1.0, 0.2249], ["Si", 0.6667, 0.3333, 0.2249], ["Si", 0.8333, 0.6667, 0.2249], ["Si", 0.8333, 0.1667, 0.2249], ["C", 0.1667, 0.6667, 0.2389], ["C", 0.3333, 0.0, 0.2389], ["C", 0.1667, 0.1667, 0.2389], ["C", 0.3333, 0.5, 0.2389], ["C", 0.5, 0.8333, 0.2389], ["C", 0.5, 0.3333, 0.2389], ["C", 0.6667, 0.6667, 0.2389], ["C", 0.8333, 0.0, 0.2389], ["C", 0.6667, 0.1667, 0.2389], ["C", 0.8333, 0.5, 0.2389], ["C", 0.0, 0.8333, 0.2389], ["C", 0.0, 0.3333, 0.2389], ["H", 0.1667, 0.6667, 0.2628], ["H", 0.3333, 0.0, 0.2628], ["H", 0.1667, 0.1667, 0.2628], ["H", 0.3333, 0.5, 0.2628], ["H", 0.5, 0.8333, 0.2628], ["H", 0.5, 0.3333, 0.2628], ["H", 0.6667, 0.6667, 0.2628], ["H", 0.8333, 0.0, 0.2628], ["H", 0.6667, 0.1667, 0.2628], ["H", 0.8333, 0.5, 0.2628], ["H", 0.0, 0.8333, 0.2628], ["H", 0.0, 0.3333, 0.2628], ["O", 0.2523, 0.5964, 0.857], ["O", 0.1712, 0.3332, 0.9623], ["O", 0.4102, 0.4411, 0.8381], ["Dy", 0.6503, 0.9721, 0.8051], ["Ge", 0.2646, 0.0964, 0.7308], ["Ge", 0.1663, 0.1784, 0.67], ["O", 0.2736, 0.127, 0.8449], ["O", 0.3249, 0.9826, 0.7478], ["Dy", 0.3911, 0.8154, 0.935], ["Dy", 0.8519, 0.469, 0.6789], ["Ge", 0.0964, 0.3589, 0.7086], ["O", 0.0326, 0.8248, 0.7828], ["O", 0.99, 0.4938, 0.9627], ["O", 0.909, 0.6049, 0.8984], ["O", 0.716, 0.9704, 0.7004], ["O", 0.832, 0.6819, 0.9611], ["O", 0.7682, 0.6106, 0.8441], ["O", 0.3461, 0.6595, 0.6485], ["O", 0.7843, 0.5478, 0.7833], ["Dy", 0.5746, 0.7237, 0.7415], ["Dy", 0.5852, 0.222, 0.8333], ["O", 0.3437, 0.3347, 0.917], ["O", 0.0259, 0.5205, 0.6486], ["Dy", 0.9196, 0.6615, 0.7438], ["Dy", 0.6157, 0.6132, 0.8109], ["Dy", 0.898, 0.8347, 0.6814], ["O", 0.171, 0.11, 0.7618], ["O", 0.3302, 0.6344, 0.966], ["O", 0.7415, 0.1248, 0.8439], ["O", 0.8402, 0.1786, 0.9641], ["O", 0.6251, 0.3493, 0.8786], ["O", 0.2961, 0.3455, 0.6911], ["Dy", 0.2628, 0.9431, 0.8755], ["Dy", 0.7454, 0.8126, 0.9289], ["Dy", 0.0918, 0.1465, 0.9211], ["O", 0.1571, 0.3186, 0.6466], ["O", 0.838, 0.8161, 0.7304], ["O", 0.4174, 0.2676, 0.7309], ["Dy", 0.199, 0.7259, 0.6833], ["Dy", 0.0377, 0.7828, 0.9332], ["O", 0.5024, 0.0096, 0.9628], ["O", 0.6361, 0.8329, 0.9645], ["O", 0.1974, 0.8219, 0.9649], ["O", 0.1729, 0.8432, 0.6482], ["O", 0.2183, 0.5292, 0.6941], ["Ge", 0.3687, 0.534, 0.6731], ["O", 0.4755, 0.0613, 0.8975], ["O", 0.1986, 0.7543, 0.9049], ["O", 0.2981, 0.5572, 0.914], ["Dy", 0.9552, 0.6306, 0.8188], ["O", 0.6819, 0.3297, 0.9609], ["O", 0.863, 0.3094, 0.9107], ["O", 0.8695, 0.1153, 0.7788], ["O", 0.1239, 0.6514, 0.7363], ["Ge", 0.1812, 0.5658, 0.7601], ["O", 0.3234, 0.1838, 0.6498], ["Dy", 0.797, 0.1429, 0.7338], ["O", 0.4086, 0.8361, 0.7061], ["O", 0.1314, 0.9794, 0.9057], ["O", 0.4478, 0.9842, 0.818], ["Ge", 0.7399, 0.5375, 0.8811], ["Ge", 0.333, 0.4639, 0.9425], ["Ge", 0.6746, 0.9918, 0.6642], ["O", 0.171, 0.8124, 0.8332], ["Dy", 0.4541, 0.6223, 0.8764], ["O", 0.8193, 0.6562, 0.6492], ["O", 0.4456, 0.2444, 0.7951], ["O", 0.1661, 0.0333, 0.6979], ["Ge", 0.2405, 0.2782, 0.8467], ["Ge", 0.4752, 0.9768, 0.7306], ["O", 0.0862, 0.5331, 0.7942], ["O", 0.3322, 0.1608, 0.9627], ["O", 0.7171, 0.472, 0.7173], ["O", 0.6054, 0.1556, 0.7201], ["Dy", 0.0737, 0.5189, 0.888], ["O", 0.5259, 0.5213, 0.7667], ["O", 0.1549, 0.3917, 0.7475], ["O", 0.0293, 0.177, 0.6993], ["O", 0.5146, 0.6004, 0.6992], ["O", 0.8647, 0.0191, 0.9066], ["O", 0.6865, 0.845, 0.6476], ["O", 0.6572, 0.3424, 0.6505], ["O", 0.1247, 0.2718, 0.8746], ["Dy", 0.7074, 0.0732, 0.8917], ["O", 0.9381, 0.4527, 0.8466], ["O", 0.0179, 0.0199, 0.6488], ["O", 0.4913, 0.4991, 0.963], ["O", 0.5805, 0.9435, 0.7564], ["Dy", 0.2588, 0.0032, 0.8009], ["O", 0.7219, 0.255, 0.7933], ["Ge", 0.8456, 0.3314, 0.9481], ["Dy", 0.6224, 0.3459, 0.7612], ["Dy", 0.9316, 0.9503, 0.7699], ["O", 0.9827, 0.6975, 0.6961], ["O", 0.3614, 0.654, 0.7722], ["Dy", 0.4832, 0.2395, 0.9268], ["O", 0.564, 0.8337, 0.9028], ["O", 0.8185, 0.1551, 0.6487], ["O", 0.9916, 0.9823, 0.9603], ["O", 0.7128, 0.8131, 0.7856], ["O", 0.5198, 0.9914, 0.6496], ["O", 0.4798, 0.494, 0.6473], ["O", 0.1441, 0.2661, 0.8128], ["Dy", 0.9411, 0.296, 0.8164], ["Dy", 0.5222, 0.3811, 0.6875], ["O", 0.9287, 0.3576, 0.7118], ["Dy", 0.3155, 0.7212, 0.8195], ["Dy", 0.3128, 0.343, 0.777], ["O", 0.6479, 0.6176, 0.8981], ["O", 0.5332, 0.7572, 0.8322]]}, "definitions": "The barrier for holes is the channel's valence edge less the insulator's, and that for electrons is the insulator's conduction edge less the channel's. By our own rule, the glass's valence edge passes over one filled level for every 20 anions, which in oxides usually puts it 0.2 to 0.7 eV under the highest, and with nitrogen can put it further. Its conduction edge passes over up to as many empty levels that are spread over fewer than ten atoms.", "run_times": ["r²SCAN and HSE06 on the channel's crystal in our DFT code (8 atoms): 8 s on 16 vCPUs (Intel Xeon).", "melt, quench and vibrations of the glass with PET-MAD, 6 runs (106 atoms): 1,355 to 1,672 s each on 4 vCPUs (Intel Xeon).", "r²SCAN relaxation of the glass in our DFT code, 6 runs (106 atoms): 428 to 1,085 s each on 16 vCPUs (Intel Xeon).", "levels of the glass in our DFT code, once with HSE06 and twice with dielectric-dependent PBE0, 6 runs (106 atoms): 385 to 547 s each on 16 vCPUs (Intel Xeon).", "melt and quench of the insulator on the channel with PET-MAD, 10 runs (278 atoms): 793 to 1,710 s each on 16 vCPUs (AMD EPYC, Intel Xeon).", "r²SCAN relaxation of the stack in our DFT code, 10 runs (374 atoms): 296 to 803 s each on 16 vCPUs (Intel Xeon)."]}